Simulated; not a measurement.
{"formula": "Y3Zn8In", "space_group": "R3m", "property": "Bader charges", "method": {"name": "r²SCAN, with Bader's analysis of the density", "program": "our DFT code", "known_error": "In our tests on over 100 crystals, our DFT code's and VASP's mean charges of an element differed by 0.01 e in the median, and by about 0.3 e at most, in perchlorates, where our DFT code's match a calculation with all the electrons."}, "notes": ["Sites are numbered by element in the order of the structure's list, and are given only where an element's atoms differ by 0.05 e or more.", "A Bader charge is not an oxidation state: in a salt it's usually smaller, and in an alloy it also counts how the atoms share the space.", "Our own script averages the atoms' charges, and gives any maximum of the density on a bond between two like atoms of a non-metal or metalloid to those atoms.", "Electrons between the atoms, as in an electride, count as an atom's unless the density has a maximum there."], "structure": {"cell": {"a": 5.412, "c": 26.343}, "sites": [["Y", "3a", 0, 0, 0], ["Y", "3a", 0, 0, 0.1263], ["Y", "3a", 0, 0, 0.5085], ["Zn", "3a", 0, 0, 0.3179], ["Zn", "3a", 0, 0, 0.8141], ["Zn", "9b", 0.1637, 0.8363, 0.3999], ["Zn", "9b", 0.1656, 0.8344, 0.8978], ["In", "3a", 0, 0, 0.6318]], "relaxed_in": "r²SCAN", "starting_structure": "a calculated one from the Alexandria database"}, "values": {"mean_charges_e": {"Y": 1.48, "Zn": -0.53, "In": -0.19}, "charges_of_unlike_sites_e": {"Y1": 1.52, "Y2": 1.45, "Y3": 1.49, "Zn1": -0.36, "Zn2": -0.65, "Zn3": -0.59, "Zn4": -0.5}, "mean_basin_volumes_Å3": {"Y": 16.7, "Zn": 18.6, "In": 24.1}}, "ground_state": {"method": "r²SCAN", "program": "our DFT code", "energy_above_hull_meV_per_atom": 130, "magnetic_order": "none"}, "run_times": {"this_property": ["Our DFT code, r²SCAN single point with Bader charges (12 atoms, 500 k-points): 80 s on 4 vCPUs (Intel Xeon)."]}}